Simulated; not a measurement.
{"formula": "CaAg2F12", "space_group": "P-4m2", "property": "band gap", "method": {"name": "HSE06, without phonons or spin–orbit coupling, but for the values that name the coupling", "program": "dft", "known_error": "In our one test on a compound with trivalent Cu, Ag or Au, the mixed-valent AgO, HSE06's gap was a few tenths of an eV narrower than the measured one, though it often overstates other metals' gaps between d levels."}, "notes": ["If this gap lies between the filled and the empty d levels of Ag, excitations within that shell can absorb light far below it."], "values": {"band_gap_eV": 2.91, "gap_type": "indirect, but nearly direct", "valence_top_at": "A", "conduction_bottom_at": "M", "least_direct_gap_eV": 2.93, "least_direct_gap_at": "M", "band_gap_with_spin_orbit_eV": 2.89}, "structure": {"cell": {"a": 5.955, "c": 6.345}, "sites": [["Ag", "2g", 0, 0.5, 0.242], ["Ca", "1a", 0, 0, 0], ["F", "2g", 0, 0.5, 0.5366], ["F", "2g", 0, 0.5, 0.9432], ["F", "8l", 0.2092, 0.2594, 0.2301]], "relaxed_in": "r²SCAN+rVV10", "starting_structure": "a guess, made by putting other elements into another crystal's structure, and relaxing or resizing it with learned potentials"}, "ground_state": {"method": "r²SCAN+rVV10", "program": "dft", "energy_above_hull_meV_per_atom": 55, "band_gap_eV": 1.39, "magnetic_order": "none"}, "notes_on_the_results": {"notes": ["The gap with spin–orbit coupling is HSE06's, less the 0.02 eV that the coupling takes from the gap in r²SCAN on this structure.", "In hindsight, the test on AgO probably shows no error of HSE06's."]}, "run_times": {"this_property": ["HSE06 single point with band energies (15 atoms, 5×5×5 k-mesh, bands at 6 k-points): 66 s on 16 vCPUs (AMD EPYC).", "r²SCAN single point, 2 runs (15 atoms): 15 s (48 k-points) and 28 s (192 k-points) on 4 vCPUs (AMD EPYC).", "r²SCAN single point with band energies, 2 runs (15 atoms, 48 k-points): 22 s (bands at 18 k-points) and 26 s (bands at 54 k-points) on 4 vCPUs (AMD EPYC).", "r²SCAN+SOC single point with band energies (15 atoms, 48 k-points, with a search for the band edges over many further k-points): 47 s on 16 vCPUs (AMD EPYC).", "Together these used 36 vCPU-minutes.", "Of these, the runs added for a study of the band edges with spin–orbit coupling (methods run: r²SCAN, r²SCAN+SOC) used 19 vCPU-minutes.", "A calculation may also rest on runs that weren't added for it."]}}